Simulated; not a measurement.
{"formula": "La3Fe7Ga2", "space_group": "R-3m", "property": "orbital make-up of the electronic states", "method": {"name": "r²SCAN, with Löwdin's projections of the states", "program": "our DFT code", "known_error": "In our tests on 61 crystals, our DFT code and VASP agreed within 0.05 eV on a centre and 1 point on a share nine times in ten, but another choice of orbitals often changes a share by 10 to 60% of itself, and typically moves a centre by 0.1 eV, or by 0.3 for an early metal's d and 0.7 for a metal's p."}, "notes": ["Our DFT code projects the states on free atoms' orbitals, made orthogonal by Löwdin's method, and our own script averages over energy, so counts and shares are approximate.", "A shell's centre is the mean energy of the middle 80% of its filled states, over all its element's atoms, and its marks are the means around their 10% and 90% points. Its count includes its share of the bonds, so a formally empty shell has one too.", "Energies are from the Fermi level, and states are counted down to −12 eV, or −17 for La 5d, Ga 4s and Ga 4p. A shell may have gaps between its marks, so its centre is a mean and needn't be a level. Weight in a distant band can pull a mark far out, and the centre too.", "Densities of states are of both spins, and are converged to about 5%, except beside narrow peaks and in dips. Those at the Fermi level are averaged over about 0.1 eV, so beside a steep edge they take in its tail.", "The rest of the states lies in shells that aren't named, such as most elements' outer s, or in no orbital, as between the atoms. Most metals' empty p shells aren't projected on, so their neighbours' counts and shares take in part of that weight.", "The d shell of La is wide enough to take in part of the neighbours' states, so its weight in the filled states and at the Fermi level can be too high.", "The f shell of La is empty in the free atom, so its count is mixed in from other states, and its weight in the filled states and at the Fermi level depends much on the projection.", "The remaining notes are on the crystal's structure and ground state.", "r²SCAN puts the magnetic metals Cr, Fe and Co too low in energy beside many of their compounds, so one that has been made can seem unstable, most of all where that element is among its competing phases.", "r²SCAN can give a metal moments that are too large, or that the real one lacks, and can choose the wrong order."], "caution": "The crystal's structure or ground state is in some doubt; see the notes after the results.", "values": {"filled_shells": {"La 5d": {"electrons_per_atom": 2.6, "centre_eV": -2.12, "lower_mark_eV": -5.3, "upper_mark_eV": -0.5}, "La 4f": {"electrons_per_atom": 0.2, "centre_eV": -1.44, "lower_mark_eV": -3.6, "upper_mark_eV": -0.3}, "Fe 3d": {"electrons_per_atom": 6.7, "centre_eV": -2.5, "lower_mark_eV": -3.9, "upper_mark_eV": -0.7}, "Ga 4s": {"electrons_per_atom": 1.2, "centre_eV": -6.71, "lower_mark_eV": -8.7, "upper_mark_eV": -2.5}, "Ga 4p": {"electrons_per_atom": 2.5, "centre_eV": -2.99, "lower_mark_eV": -7.5, "upper_mark_eV": -0.7}}, "states_at_the_fermi_level_per_eV_per_atom": 0.61, "mean_states_per_eV_per_atom_in_ranges_from_the_fermi_level": {"−1.5 to 0 eV": 1.07, "−0.3 to 0 eV": 0.68, "0 to 0.3 eV": 0.68, "0 to 1.5 eV": 0.92}, "shares_at_the_fermi_level_percent": {"Fe 3d": 55, "La 5d": 20, "Ga 4p": 5, "La 4f": 3, "Ga 4s": 1, "the rest": 17}, "states_at_the_fermi_level_per_eV_per_atom_of_its_element": {"La 5d": 0.48, "La 4f": 0.072, "Fe 3d": 0.58, "Ga 4s": 0.025, "Ga 4p": 0.19}}, "structure": {"cell": {"a": 5.356, "c": 25.332}, "sites": [["La", "3a", 0, 0, 0], ["La", "6c", 0, 0, 0.1408], ["Fe", "3b", 0, 0, 0.5], ["Fe", "18h", 0.1565, 0.8435, 0.4142], ["Ga", "6c", 0, 0, 0.3291]], "relaxed_in": "r²SCAN", "starting_structure": "a guess, made by putting other elements into a structure that a learned potential had relaxed, and scaling its cell"}, "ground_state": {"method": "r²SCAN", "program": "our DFT code", "energy_above_hull_meV_per_atom": 236, "magnetic_order": "antiferromagnetic"}, "notes_on_the_results": {"notes": ["Within 1.5 eV of the Fermi level the density of states, per eV and atom and averaged over about 0.1 eV, is highest (1.84) at −1.00 eV. It stays above half of that from −1.28 to −0.43 eV. Within 1.5 eV of the Fermi level it is lowest (0.61) at −0.05 eV.", "The remaining notes are on the crystal's structure and ground state.", "The crystal's relaxation moved far from the starting structure."]}, "run_times": {"this_property": ["Our DFT code, r²SCAN single point with density of states (24 atoms, 8×8×8 k-mesh, 14×14×14 k-mesh for the density of states, spin-polarised): 4.1 min on 16 vCPUs (AMD EPYC)."]}}